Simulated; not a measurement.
{"formula": "Hf2TiNiPd3As4", "space_group": "Pm", "property": "band gap", "method": {"name": "HSE06, without phonons or spin–orbit coupling, but for the values that name the coupling", "program": "dft", "known_error": "In our tests HSE06 closed several narrow gaps, of up to 0.3 eV, and an optical one of 0.75 eV. A zero can also be false where the real crystal has a lower symmetry."}, "structure": {"cell": {"a": 6.451, "b": 3.832, "c": 7.56, "beta": 90.22}, "sites": [["Hf", "1a", 0, 0, 0], ["Hf", "1b", 0.0845, 0.5, 0.3827], ["Ti", "1a", 0.5032, 0, 0.8773], ["Ni", "1b", 0.1699, 0.5, 0.7498], ["Pd", "1a", 0.3898, 0, 0.2666], ["Pd", "1a", 0.9125, 0, 0.6326], ["Pd", "1b", 0.6875, 0.5, 0.1309], ["As", "1a", 0.3125, 0, 0.5903], ["As", "1a", 0.7917, 0, 0.3209], ["As", "1b", 0.2908, 0.5, 0.0484], ["As", "1b", 0.7688, 0.5, 0.8064]], "relaxed_in": "r²SCAN", "starting_structure": "a calculated one from the Open Quantum Materials Database"}, "values": {"band_gap_eV": 0.0, "band_gap_with_spin_orbit_eV": 0.0}, "ground_state": {"method": "r²SCAN", "program": "dft", "energy_above_hull_meV_per_atom": 13, "band_gap_eV": 0.0, "band_gap_with_spin_orbit_eV": 0.0, "magnetic_order": "none"}, "notes_on_the_results": {"notes": ["The valence and conduction bands overlap, by at least 0.26 eV.", "When HSE06 is made self-consistent with spin–orbit coupling, any gap is still under 0.05 eV."]}, "run_times": {"this_property": ["HSE06 single point with band energies (11 atoms, 105 k-points, bands at 16 k-points): 65 s on 16 vCPUs (AMD EPYC).", "HSE06+SOC single point with band energies (11 atoms, 105 k-points, bands at 3 k-points): 3.2 min on 32 vCPUs (AMD EPYC).", "Together these used 2.0 vCPU-hours."]}}